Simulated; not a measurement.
{"formula": "ICl3", "space_group": "P2_1/c", "property": "point defect", "of": {"defect": "Cl vacancy", "site": ["Cl", "4e", 0.2936, 0.0775, 0.3212]}, "method": {"name": "HSE06 supercell at one k-point, with the atoms held where r²SCAN+rVV10 left them after a search in PBEsol, and corrected for its size", "program": "VASP 6.6.1, with our DFT code for the band gap and the permittivities, and pydefect 0.10.1 for the correction", "known_error": "Seven anion vacancies' levels were 0.5 eV from measured ones on average."}, "notes": ["The remaining notes are on the crystal's structure and ground state.", "The gap of a halide in r²SCAN+rVV10 is typically 25 to 35% too narrow, by our tests."], "caution": "Some of these results are doubtful; see the notes after them.", "values": {"host_band_gap_eV": 2.89, "stable_charges": [1, 0, -1], "transition_levels": [{"charges": "+1/0", "above_valence_band_eV": 0.97, "below_conduction_band_eV": 1.92}, {"charges": "0/-1", "above_valence_band_eV": 1.56, "below_conduction_band_eV": 1.32}]}, "structure": {"cell": {"a": 5.685, "b": 12.338, "c": 7.247, "beta": 108.73}, "sites": [["I", "4e", 0.0509, 0.1597, 0.0186], ["Cl", "4e", 0.2517, 0.7474, 0.3042], ["Cl", "4e", 0.2936, 0.0775, 0.3212], ["Cl", "4e", 0.2935, 0.0869, 0.8313]], "relaxed_in": "r²SCAN+rVV10", "starting_structure": "a guess, made by putting other elements into another crystal's structure, and relaxing or resizing it with learned potentials"}, "ground_state": {"method": "r²SCAN+rVV10", "program": "our DFT code", "energy_above_hull_meV_per_atom": 0, "magnetic_order": "none"}, "notes_on_the_results": {"notes": ["Charges from +1 to −1 were calculated, in a supercell of 48 atoms whose images lie 10.5 Å apart. There, at one mean-value k-point, away from Γ, VASP relaxed seven defect structures with PBEsol, and then, with r²SCAN+rVV10, the best at each charge that the defect held. A relaxation stops, often at its first step in the second functional, once it is predicted to gain under 4 meV more in the first or 8 meV in the second, and that gain is counted. One that runs out of steps may have up to 50 meV left. The size correction (after Kumagai and Oba) uses a static permittivity of 4.5 to 11.6 by axis. Of three sites it is on the one that is lowest at a charge of +1, by 0.08 and 0.23 eV in PBEsol. Its other charges were started only there, and on another site its levels may differ.", "VASP then ran HSE06 on three of the defect's structures and on the perfect cell, with the atoms held. Those are the states that were stable in r²SCAN or might become so, and the hybrid hasn't tested any other charge. The valence-band top is the perfect cell's highest level, moved by r²SCAN's step from its k-point to the true top, and the gap of 2.9 eV is HSE06's by our DFT code. These values leave out spin–orbit coupling, which narrows the ground state's gap by 0.02 eV.", "As the Fermi level rises through the gap, the defect's charge goes from +1 to 0, then −1. (+1/0) lies 0.97 eV above the valence-band top and 1.92 eV below the conduction-band bottom. (0/−1) lies 1.56 eV above the valence-band top and 1.32 eV below the conduction-band bottom.", "Counting from the valence-band top, the study from r²SCAN+rVV10's energies, in the same gap, has (+1/0) at 0.81 eV; (0/−1) at 1.57 eV.", "At a charge of +1, its nearest I (at first 2.41 Å away) moves about 0.3 Å outwards. At a charge of 0, with one unpaired electron and 85% of the atoms' spin on one I and one Cl, its nearest I (at first 2.41 Å away) moves about 0.1 Å inwards. At a charge of −1, its nearest I (at first 2.41 Å away) moves about 0.4 Å inwards.", "HSE06 often makes so wide a gap too narrow, by a few tenths of an eV or, in the widest, by over 2 eV, so levels may lie further from one edge or both than is given, and one just inside the true gap may be missed."]}, "run_times": {"this_property": ["Our DFT code, r²SCAN single point (16 atoms, 24 k-points): 18 s on 4 vCPUs (Intel Xeon).", "Our DFT code, r²SCAN single point (16 atoms, 90 k-points): 13 s on 16 vCPUs (Intel Xeon).", "Our DFT code, r²SCAN single point with band energies, 4 runs (16 atoms, 24 k-points): from 7 s (bands at 42 k-points) to 12 s (bands at 72 k-points) on 16 vCPUs (Intel Xeon), summing to 37 s.", "Our DFT code, r²SCAN single point with band energies, 3 runs (16 atoms): from 28 s to 29 s (both of those: 24 k-points, bands at 15 k-points) on 4 vCPUs (Intel Xeon), summing to 85 s.", "Our DFT code, HSE06 single point with band energies (16 atoms, 24 k-points, bands at 4 k-points): 95 s on 32 vCPUs (Intel Xeon).", "Our DFT code, r²SCAN DFPT Γ-point phonons, permittivity and Born charges with their ground state (16 atoms, 40 k-points, further k-points of its own for the field's response): 80 s on 16 vCPUs (Intel Xeon).", "pydefect, finite-size charge corrections, 8 runs: 2 to 3 s each on 4 vCPUs (AMD EPYC), summing to 19 s.", "Its runs, timed or not, include those on the perfect crystal, and the semilocal search for the defect's structures."]}}